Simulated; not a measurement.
{"formula": "K3ReClF6", "space_group": "P4/mbm", "property": "electric field gradients and quadrupole couplings", "method": {"name": "r²SCAN", "program": "dft", "known_error": "In our tests on 74 crystals, none a known magnet or with a U, 83 quadrupole couplings lay typically 10% from the measured ones, but small ones can be far off, and in four salts with nearly degenerate d orbitals Fe's Mössbauer splittings were mostly 1.6 to 3 times too large."}, "notes": ["The gradients are for atoms at rest. Vzz is the tensor's principal value of largest size. A coupling is the size of eQVzz/h, for the isotope's tabulated quadrupole moment Q (Stone, IAEA, INDC(NDS)-0833, 2021). A site's number counts its element's sites in the structure's order. The gradients are calculated with harder PAW data than usual, which can change the gradients at elements other than Re by about a tenth.", "Spin–orbit coupling is left out, which can move the gradients at and beside Re. In our tests it moved some heavy elements' by next to nothing, and Bi's in Bi₂Se₃ by over half.", "The gradients are those of the magnetic state, whose order, uneven filling of the orbitals or slight distortion can give a site a gradient or an asymmetry that the structure's symmetry forbids. Where it makes a site's atoms differ, the largest is given. An NQR line leaves out the hyperfine field of that order, which would split it.", "The remaining notes are on the crystal's structure and ground state.", "With spin–orbit coupling a gap in r²SCAN is usually too narrow, so it needn't be nearer the real one than the gap without.", "The magnetic orders were compared without spin–orbit coupling, which is strong on Re, and can change which is lowest.", "r²SCAN can choose the wrong magnetic order, or give one to a crystal that really has none."], "caution": "Some of these results are doubtful; see the notes after them.", "values": {"sites": {"K1": {"Vzz_1e21_V_per_m2": -2.73, "asymmetry": 0.0, "isotope": "39K", "quadrupole_coupling_size_MHz": 3.97, "highest_NQR_line_MHz": 1.99}, "K2": {"Vzz_1e21_V_per_m2": -1.48, "asymmetry": 0.83, "isotope": "39K", "quadrupole_coupling_size_MHz": 2.16, "highest_NQR_line_MHz": 1.2}, "Re": {"Vzz_1e21_V_per_m2": 6.19, "asymmetry": 0.42, "Vzz_axis": "at right angles to c", "isotope": "187Re", "quadrupole_coupling_size_MHz": 290, "highest_NQR_line_MHz": 84.3}, "Cl": {"Vzz_1e21_V_per_m2": 0.91, "asymmetry": 0.0, "isotope": "35Cl", "quadrupole_coupling_size_MHz": 1.81, "highest_NQR_line_MHz": 0.903}, "F1": {"Vzz_1e21_V_per_m2": 9.43, "asymmetry": 0.08}, "F2": {"Vzz_1e21_V_per_m2": 10.5, "asymmetry": 0.1}}}, "structure": {"cell": {"a": 8.187, "c": 5.991}, "sites": [["K", "2a", 0, 0, 0], ["K", "4h", 0.178, 0.678, 0.5], ["Re", "2d", 0, 0.5, 0], ["Cl", "2b", 0, 0, 0.5], ["F", "4g", 0.1693, 0.6693, 0], ["F", "8k", 0.3859, 0.8859, 0.2427]], "relaxed_in": "r²SCAN", "starting_structure": "a calculated one from the Materials Project"}, "ground_state": {"method": "r²SCAN", "program": "dft", "energy_above_hull_meV_per_atom": 22, "magnetic_order": "ferromagnetic", "kind_of_order_is_decided_in_this_method": false}, "notes_on_the_results": {"notes": ["By Löwdin's projections, Re's d orbitals hold 4.71 electrons, and dxy + dx²−y² − (dxz + dyz)/2 − dz² is −0.03, with z along the axis of Vzz. These counts move charge from anions to cations, so they compare only between sites with like neighbours, and to about 0.03 electron. A positive imbalance makes Vzz more positive, but uneven p orbitals, which aren't counted, often outweigh it.", "Where the asymmetry is near 1, Vzz's sign and axis say little.", "The remaining notes are on the crystal's structure and ground state.", "The magnetic order is undecided, since the lowest states are too close to rank with confidence.", "The gap depends on the order: in r²SCAN and on the same k-points, another state, with opposed spins and no net moment, has a gap that is 0.06 eV wider.", "Without a U, the gap in r²SCAN of a compound with moments on an open d shell can be several times too narrow."]}, "run_times": {"this_property": ["r²SCAN single point with electric field gradients (22 atoms, 128 k-points, spin-polarised, 800 eV cutoff): 58 s on 16 vCPUs (AMD EPYC).", "r²SCAN single point (22 atoms, 128 k-points, spin-polarised): 33 s on 16 vCPUs (AMD EPYC).", "Together these used 24 vCPU-minutes."]}}